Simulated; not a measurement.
{"property": "hyperfine couplings of a paramagnetic defect, as ESR and ENDOR would see them", "host": "wurtzite GaN", "formula": "GaN", "defect": "Li on a site of Ga next to Mn on a site of Ga", "symbol": "Li_Ga–Mn_Ga", "charge": -1, "spin_S": "3/2", "method": "Every coupling is calculated by DFT, and not measured, in the plane-wave PAW program VASP 6.6.1 (a patched build), with the tensors as in Szász, Hornos, Marsman and Gali (Phys. Rev. B 88, 075202). Each is under its method's name: the screened hybrid HSE06; DD-PBE0, an unscreened hybrid with a share of 1/ε∞ = 0.184 of exact exchange (with ε∞ from r²SCAN in our DFT code); the meta-GGA r²SCAN; or the GGA PBEsol. With less exact exchange a trapped carrier tends to spread further. The cell has 156 sites, on r²SCAN's lattice from our DFT code, with the Γ point alone, a cutoff of 435 eV and the PAW files Ga_d_GW, Li_sv_GW, Mn_pv and N. The starting structure and the spin came from an earlier search over sites, shapes and spins, in r²SCAN and HSE06 in our DFT code. HSE06 relaxed it at that spin, aiming at forces under 0.05 eV/Å. Each method was then made self-consistent at that one structure and spin, from HSE06's orbitals. To show the one k-point's error, which is probably smaller in the hybrids, PBEsol was also run on a 2×2×2 Monkhorst–Pack mesh. The contact term includes VASP's perturbative term for the core's polarisation at Mn and N, which VASP finds with a GGA's potential in every method. It leaves out the frozen core's polarisation at Ga. No zero-field splitting is given, since this method can't give one for spins on heavier atoms or on separate anions. The calculation is scalar-relativistic, with no spin–orbit coupling, and so has no g shift and no orbital term. It has no vibrations either. Nuclear spins, moments and abundances are from EasySpin's table, after Stone (IAEA INDC(NDS)-0658 and 0650).", "lab_check": "For transition-metal guests' own nuclei, the method missed its check against 28 measured couplings: HSE06's median error in a coupling's size was 39%, with 8 within 30%. DD-PBE0's was 39%, r²SCAN's 51% and PBEsol's 48%. Even the 16 d³ and d⁵ ions of V to Fe, which have little orbital moment, were all too small in size in HSE06, by 30 to 57%. The 5 d⁷ and d⁸ ions of Co, Ni and Cu, whose orbital term is left out, were all too large, by 15 to 216%. For nuclei other than transition-metal guests' own, the method passed its check against 73 measured couplings of 45 centres: HSE06's median error in a coupling's size was 7%, with 65 within 30%. DD-PBE0's was 7%, r²SCAN's 10% and PBEsol's 19%. HSE06's median error in 16 measured quadrupole couplings' sizes was 8%, and 58 of 71 centres had the point group of their source's model. Signs weren't checked, and many of the measured values were read from abstracts or from others' tables. Another 8 measured centres have no finished calculation.", "known_error": "In tests in HSE06 on a few centres, the largest coupling of the atom with the most spin changed by up to 7% in a cell twice as large (5 centres, in SiC, AlN, Si₃N₄ and HfO₂), by up to 3% with a higher cutoff and finer grids (9 centres), and by under 1% when relaxed further (10). In the first two of those tests, weaker couplings changed by up to 11% and 6%. All of those were at the Γ point. For five more centres in smaller cells of InGaZnO₄, In₂O₃ and ZnO, three of them at a mean-value point, the higher cutoff and finer grids changed none by over 4%. In narrower gaps the spin reaches further, and the errors are larger: for Se⁺ in Si, in PBEsol, 512 sites on a mesh changed the nearest Si's coupling by about 20%, and a weaker one by over a factor of two. Each PAW file was tested on a few small radicals or free ions, against all-electron X2C in PySCF in the same functional, with the coupling's operator by our own code. Each isotope below has VASP's error in a for the worst test with s-like spin, and for the worst with pure p or d spin, whose a comes from polarisation alone, where there was such a test. Those errors are percentages of the all-electron HSE06 value, and a positive one lies on the side away from zero. With p or d spin, much of r²SCAN's and PBEsol's difference from HSE06 in a is this error in the core's treatment, so b and the atoms' spins compare the functionals more fairly. The field gradients weren't tested in that way. Quadrupole couplings of B, Zn, Ga, Ge and In may be somewhat off. Searching 61 defects again, with three times the random moves, found a lower state at 7 of their 183 stable charges (4%).", "definitions": "Couplings are for H = S·A·I, with the state's whole spin S, and include the sign of the isotope's magnetic moment. The isotropic part a is the contact term. The axial part b is half of the dipolar principal value of largest size, so an axial tensor has a + 2b along its axis and a − b across it. At g = 2, 28.0 MHz splits a line by 1 mT. Vzz is the electric field gradient's principal value of largest size, and η is |Vxx − Vyy|/|Vzz|. In the methods other than HSE06, b and Vzz are from the principal values whose axes lie nearest to HSE06's. An atom's spin is the net spin, in electrons, of all the space that is nearer to it than to any other atom, so a vacancy's is shared among its neighbours. The parts by angular momentum are those within its PAW sphere, which misses much of a diffuse orbital and can take in some of a neighbour's. Places are in Å from the defect's middle. They and the axes are in the Cartesian frame of the primitive cell below. A small v is a vacancy.", "notes": ["Spin lies in the d shell of Mn. Except in high-spin d⁵ and octahedral d³, the missing orbital term can change its couplings by up to a factor of three, or even their sign.", "The quadrupole coupling of Li may be somewhat too large. "], "structure_in_HSE06": {"in_words": "One Li lies on a 4-fold site of Ga, with 4 N at 2.00 to 2.24 Å. One Mn lies on a 4-fold site of Ga, with 4 N at 1.76 to 1.97 Å. Those two atoms are 3.18 Å apart.", "atoms_as_element_x_y_z_spin": ["Li 0.82 0.47 1.28 0.00", "Mn -0.82 -0.47 -1.28 3.10", "N -0.99 -0.57 0.46 -0.18", "N 0.71 0.41 -1.92 -0.08", "N -2.42 0.47 -1.93 0.04", "N -0.81 -2.33 -1.93 0.04", "N 0.75 2.36 0.63 0.00", "N 2.42 -0.53 0.63 0.00", "N 0.75 0.43 3.30 0.00"]}, "spin_on_all_atoms_by_element": {"HSE06": {"Ga": 0.1, "Li": 0.0, "Mn": 3.1, "N": -0.2}, "DD-PBE0": {"Ga": 0.1, "Li": 0.0, "Mn": 2.99, "N": -0.09}, "r²SCAN": {"Ga": 0.12, "Li": 0.0, "Mn": 2.92, "N": -0.03}, "PBEsol": {"Ga": 0.14, "Li": 0.0, "Mn": 2.7, "N": 0.16}, "PBEsol on the mesh": {"Ga": 0.14, "Li": 0.0, "Mn": 2.69, "N": 0.16}}, "isotopes": {"⁵⁵Mn": {"I": "5/2", "γ/2π_MHz/T": 10.529, "Q_barn": 0.33, "natural_abundance_percent": 100.0, "tests_on_radicals": {"with pure d spin": {"all_electron_a_in_HSE06_MHz": -291, "VASP's_error_percent": {"HSE06": -9, "r²SCAN": 13, "PBEsol": 0}}}}, "⁷Li": {"I": "3/2", "γ/2π_MHz/T": 16.548, "Q_barn": -0.04, "natural_abundance_percent": 92.41, "tests_on_radicals": {"with s-like spin": {"all_electron_a_in_HSE06_MHz": 385, "VASP's_error_percent": {"HSE06": -5, "r²SCAN": -7, "PBEsol": -4}}}}, "⁶⁹Ga": {"I": "3/2", "γ/2π_MHz/T": 10.248, "Q_barn": 0.171, "natural_abundance_percent": 60.108, "tests_on_radicals": {"with s-like spin": {"all_electron_a_in_HSE06_MHz": 1783, "VASP's_error_percent": {"HSE06": -1, "r²SCAN": -3, "PBEsol": 0}}, "with pure p spin": {"all_electron_a_in_HSE06_MHz": -310, "VASP's_error_percent": {"HSE06": 22, "r²SCAN": 31, "PBEsol": 5}}, "VASP's_error_in_b_in_HSE06_percent": -2}}, "¹⁴N": {"I": "1", "γ/2π_MHz/T": 3.078, "Q_barn": 0.02044, "natural_abundance_percent": 99.632, "tests_on_radicals": {"with s-like spin": {"all_electron_a_in_HSE06_MHz": 127, "VASP's_error_percent": {"HSE06": 2, "r²SCAN": 13, "PBEsol": 5}}, "with pure p spin": {"all_electron_a_in_HSE06_MHz": 26.2, "VASP's_error_percent": {"HSE06": 6, "r²SCAN": 67, "PBEsol": 22}}, "VASP's_error_in_b_in_HSE06_percent": 3}}}, "about_the_shells": "No symmetry was imposed on the runs. The approximate point group has those of the crystal's operations that keep the nearby atoms within 0.07 Å (0.2 Å in a flexible network, if its bonds match), and the main spins and their couplings within 15%, in HSE06 or on a mesh if one was run. Spins and tensors are averaged over it, since the supercell and its k-point often have less symmetry than the defect. Where they split like nuclei by more than that, the group found is too low. A shell is the nuclei of one element that lie about as far from the defect's middle and whose principal values match within about 5% of the largest, by symmetry or by chance. Its values are their mean, and its place, neighbours and axis are those of one of them. Only the defect's own atoms, those with the most spin and the most strongly coupled are given, and none that lies nearly as close to the defect's image in the next cell. The values are for one frozen structure, whose spin can be gathered on fewer atoms than ESR finds. A real centre that hops or tunnels between like distortions shows their average, and one on another of the host's sites may differ.", "approximate_point_group": "Cs", "shells": [{"nucleus": "⁵⁵Mn", "count": 1, "role": "the defect's own and the one with the most spin in HSE06", "place_Å": "-0.82 -0.47 -1.28", "neighbours": "4 N at 1.76 to 1.97 Å", "spin_on_each_atom": {"HSE06": 3.103, "DD-PBE0": 2.989, "r²SCAN": 2.915, "PBEsol": 2.698, "PBEsol on the mesh": 2.692}, "spin_in_its_sphere_in_HSE06": {"s": 0.02, "p": 0.025, "d": 2.999}, "isotropic_a_MHz": {"HSE06": -99.6, "DD-PBE0": -97.7, "r²SCAN": -72.5, "PBEsol": -86.6, "PBEsol on the mesh": -86.4}, "core's_part_of_a_in_HSE06_MHz": -254, "axial_b_MHz": {"HSE06": -50.1, "DD-PBE0": -50.3, "r²SCAN": -47.3, "PBEsol": -48.7, "PBEsol on the mesh": -48.9}, "principal_values_in_HSE06_MHz": [-200, -76.0, -22.9], "axis_of_b_in_HSE06": "-0.44 -0.25 0.86", "quadrupole_coupling_eQVzz/h_MHz": {"HSE06": 72.1, "DD-PBE0": 69.5, "r²SCAN": 62.6, "PBEsol": 61.0, "PBEsol on the mesh": 61.6}, "η_in_HSE06": 0.74}, {"nucleus": "⁷Li", "count": 1, "role": "the defect's own", "place_Å": "0.82 0.47 1.28", "from_the_nearest_atom_with_the_most_spin_Å": 3.18, "neighbours": "4 N at 2.00 to 2.24 Å", "spin_on_each_atom": {"HSE06": 0.0, "DD-PBE0": 0.0, "r²SCAN": 0.001, "PBEsol": 0.002, "PBEsol on the mesh": 0.002}, "isotropic_a_MHz": {"HSE06": 0.48, "DD-PBE0": 0.44, "PBEsol": 0.38, "PBEsol on the mesh": 0.37}, "axial_b_MHz": {"HSE06": 0.87, "DD-PBE0": 0.86, "r²SCAN": 0.85, "PBEsol": 0.83, "PBEsol on the mesh": 0.83}, "principal_values_in_HSE06_MHz": [2.22, -0.52, -0.24], "axis_of_b_in_HSE06": "0.45 0.26 0.85", "quadrupole_coupling_eQVzz/h_MHz": {"HSE06": -0.22, "DD-PBE0": -0.22, "r²SCAN": -0.23, "PBEsol": -0.22, "PBEsol on the mesh": -0.22}, "η_in_HSE06": 0.14}, {"nucleus": "⁶⁹Ga", "count": 2, "place_Å": "-0.82 -2.35 1.26", "from_the_nearest_atom_with_the_most_spin_Å": 3.16, "neighbours": "4 N at 1.93 to 1.95 Å", "spin_on_each_atom": {"HSE06": 0.013, "DD-PBE0": 0.013, "r²SCAN": 0.016, "PBEsol": 0.018, "PBEsol on the mesh": 0.018}, "spin_in_its_sphere_in_HSE06": {"s": 0.006, "p": 0.011, "d": -0.002}, "isotropic_a_MHz": {"HSE06": 39.9, "DD-PBE0": 40.1, "r²SCAN": 47.1, "PBEsol": 46.9, "PBEsol on the mesh": 47.0}, "axial_b_MHz": {"HSE06": 1.97, "DD-PBE0": 2.16, "r²SCAN": 2.35, "PBEsol": 2.76, "PBEsol on the mesh": 2.73}, "principal_values_in_HSE06_MHz": [43.8, 38.0, 37.8], "axis_of_b_in_HSE06": "0.05 0.86 -0.52", "quadrupole_coupling_eQVzz/h_MHz": {"HSE06": 10.8, "DD-PBE0": 10.7, "r²SCAN": 10.0, "PBEsol": 10.2, "PBEsol on the mesh": 10.2}, "η_in_HSE06": 0.69}, {"nucleus": "⁶⁹Ga", "count": 2, "place_Å": "2.36 -0.51 -1.25", "from_the_nearest_atom_with_the_most_spin_Å": 3.18, "neighbours": "4 N at 1.88 to 2.00 Å", "spin_on_each_atom": {"HSE06": 0.01, "DD-PBE0": 0.01, "r²SCAN": 0.011, "PBEsol": 0.013, "PBEsol on the mesh": 0.013}, "spin_in_its_sphere_in_HSE06": {"s": 0.004, "p": 0.007}, "isotropic_a_MHz": {"HSE06": 23.6, "DD-PBE0": 23.7, "r²SCAN": 27.5, "PBEsol": 27.6, "PBEsol on the mesh": 28.8}, "axial_b_MHz": {"HSE06": 1.48, "DD-PBE0": 1.55, "r²SCAN": 1.63, "PBEsol": 1.8, "PBEsol on the mesh": 1.8}, "principal_values_in_HSE06_MHz": [26.6, 22.4, 21.9], "axis_of_b_in_HSE06": "0.87 -0.33 0.36", "quadrupole_coupling_eQVzz/h_MHz": {"HSE06": -24.1, "DD-PBE0": -23.8, "r²SCAN": -23.2, "PBEsol": -23.0, "PBEsol on the mesh": -22.9}, "η_in_HSE06": 0.42}, {"nucleus": "⁶⁹Ga", "count": 2, "place_Å": "0.78 -3.26 -1.30", "from_the_nearest_atom_with_the_most_spin_Å": 3.21, "neighbours": "4 N at 1.94 to 1.95 Å", "spin_on_each_atom": {"HSE06": 0.012, "DD-PBE0": 0.012, "r²SCAN": 0.013, "PBEsol": 0.016, "PBEsol on the mesh": 0.016}, "spin_in_its_sphere_in_HSE06": {"s": 0.003, "p": 0.006, "d": 0.003}, "isotropic_a_MHz": {"HSE06": 17.4, "DD-PBE0": 18.4, "r²SCAN": 20.9, "PBEsol": 24.2, "PBEsol on the mesh": 26.0}, "axial_b_MHz": {"HSE06": 1.45, "DD-PBE0": 1.52, "r²SCAN": 1.57, "PBEsol": 1.73, "PBEsol on the mesh": 1.71}, "principal_values_in_HSE06_MHz": [20.2, 16.5, 15.3], "axis_of_b_in_HSE06": "0.81 -0.46 0.36", "quadrupole_coupling_eQVzz/h_MHz": {"HSE06": -2.89, "DD-PBE0": -2.95, "r²SCAN": -2.99, "PBEsol": -3.05, "PBEsol on the mesh": -3.09}, "η_in_HSE06": 0.7}, {"nucleus": "⁶⁹Ga", "count": 1, "place_Å": "0.75 0.43 -3.90", "from_the_nearest_atom_with_the_most_spin_Å": 3.18, "neighbours": "4 N at 1.94 to 1.98 Å", "spin_on_each_atom": {"HSE06": 0.004, "DD-PBE0": 0.004, "r²SCAN": 0.005, "PBEsol": 0.006, "PBEsol on the mesh": 0.005}, "spin_in_its_sphere_in_HSE06": {"s": 0.003, "p": 0.003, "d": -0.001}, "isotropic_a_MHz": {"HSE06": 16.8, "DD-PBE0": 16.1, "r²SCAN": 18.8, "PBEsol": 16.6, "PBEsol on the mesh": 15.6}, "axial_b_MHz": {"HSE06": 0.78, "DD-PBE0": 0.78, "r²SCAN": 0.82, "PBEsol": 0.83, "PBEsol on the mesh": 0.84}, "principal_values_in_HSE06_MHz": [18.4, 16.2, 15.9], "axis_of_b_in_HSE06": "-0.42 -0.24 0.87", "quadrupole_coupling_eQVzz/h_MHz": {"HSE06": 12.4, "DD-PBE0": 12.3, "r²SCAN": 11.9, "PBEsol": 11.9, "PBEsol on the mesh": 12.0}, "η_in_HSE06": 0.1}, {"nucleus": "⁶⁹Ga", "count": 2, "place_Å": "-4.02 -0.48 -1.30", "from_the_nearest_atom_with_the_most_spin_Å": 3.2, "neighbours": "4 N at 1.94 to 1.96 Å", "spin_on_each_atom": {"HSE06": 0.006, "DD-PBE0": 0.007, "r²SCAN": 0.007, "PBEsol": 0.008, "PBEsol on the mesh": 0.009}, "spin_in_its_sphere_in_HSE06": {"s": 0.002, "p": 0.003, "d": 0.001}, "isotropic_a_MHz": {"HSE06": 12.7, "DD-PBE0": 12.7, "r²SCAN": 14.0, "PBEsol": 15.0, "PBEsol on the mesh": 15.2}, "axial_b_MHz": {"HSE06": 0.79, "DD-PBE0": 0.83, "r²SCAN": 0.81, "PBEsol": 0.98, "PBEsol on the mesh": 0.99}, "principal_values_in_HSE06_MHz": [14.3, 12.3, 11.6], "axis_of_b_in_HSE06": "0.94 0.27 -0.23", "quadrupole_coupling_eQVzz/h_MHz": {"HSE06": 3.63, "DD-PBE0": 3.75, "r²SCAN": 3.78, "PBEsol": 4.02, "PBEsol on the mesh": 3.95}, "η_in_HSE06": 0.64}, {"nucleus": "¹⁴N", "count": 1, "place_Å": "-0.99 -0.57 0.46", "from_the_nearest_atom_with_the_most_spin_Å": 1.76, "neighbours": "1 Mn at 1.76 Å, 2 Ga at 1.95 Å and 1 Li at 2.24 Å", "spin_on_each_atom": {"HSE06": -0.181, "DD-PBE0": -0.133, "r²SCAN": -0.102, "PBEsol": -0.03, "PBEsol on the mesh": -0.031}, "spin_in_its_sphere_in_HSE06": {"s": -0.009, "p": -0.149}, "isotropic_a_MHz": {"HSE06": -5.72, "DD-PBE0": -4.65, "r²SCAN": -4.14, "PBEsol": -2.92, "PBEsol on the mesh": -2.95}, "core's_part_of_a_in_HSE06_MHz": 3.51, "axial_b_MHz": {"HSE06": 2.42, "DD-PBE0": 2.09, "r²SCAN": 1.86, "PBEsol": 1.43, "PBEsol on the mesh": 1.42}, "principal_values_in_HSE06_MHz": [-9.06, -7.22, -0.87], "axis_of_b_in_HSE06": "-0.50 0.87 0.00", "quadrupole_coupling_eQVzz/h_MHz": {"HSE06": 1.29, "DD-PBE0": 1.2, "r²SCAN": 1.16, "PBEsol": 0.85, "PBEsol on the mesh": 0.85}, "η_in_HSE06": 0.06}], "agreement_between_methods": {"about": "Each is against HSE06. The overlap is 1 − Σ|s − s′|/Σ(|s| + |s′|) over all atoms, and is 1 where their spins are the same. The counts and the mean are over the shells above that have a principal value of 5 MHz or more in HSE06, and the mean is of the changes' sizes, in the principal value whose axis lies nearest to that of HSE06's largest.", "DD-PBE0": {"overlap_of_the_atoms'_spins": 0.97, "shells_with_the_same_sign_of_a": "7 of 7", "same_strongest_shell": true, "mean_change_in_the_largest_principal_value_percent": 4}, "r²SCAN": {"overlap_of_the_atoms'_spins": 0.94, "shells_with_the_same_sign_of_a": "7 of 7", "same_strongest_shell": true, "mean_change_in_the_largest_principal_value_percent": 16}, "PBEsol": {"overlap_of_the_atoms'_spins": 0.88, "shells_with_the_same_sign_of_a": "7 of 7", "same_strongest_shell": true, "mean_change_in_the_largest_principal_value_percent": 21}}, "host_crystal": {"space_group": "P6_3mc", "primitive_cell_Å": ["3.1839 0.0000 0.0000", "-1.5920 2.7574 0.0000", "0.0000 0.0000 5.1846"], "supercell_matrix": [[3, -1, 1], [-2, -3, 2], [1, -2, -2]], "nearest_image_Å": 12.6}, "run_times": ["a rough start in PBEsol or PBEsol+U, an HSE06 relaxation, and the couplings in HSE06 and then in the three other methods, and in PBEsol on a mesh, in VASP (156 atoms): 24,862 s on 32 vCPUs (AMD EPYC)."]}